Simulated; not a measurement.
{"formula": "Ca4TlPb3", "space_group": "P4/mmm", "property": "orbital make-up of the electronic states", "method": {"name": "r²SCAN, with Löwdin's projections of the states", "program": "our DFT code", "known_error": "In our tests on 61 crystals, our DFT code and VASP agreed within 0.05 eV on a centre and 1 point on a share nine times in ten, but another choice of orbitals often changes a share by 10 to 60% of itself, and typically moves a centre by 0.1 eV, or by 0.3 for an early metal's d and 0.7 for a metal's p."}, "notes": ["Our DFT code projects the states on free atoms' orbitals, made orthogonal by Löwdin's method, and our own script averages over energy, so counts and shares are approximate.", "A shell's centre is the mean energy of the middle 80% of its filled states, over all its element's atoms, and its marks are the means around their 10% and 90% points. Its count includes its share of the bonds, so a formally empty shell has one too.", "Energies are from the Fermi level, and states are counted down to −17 eV. A shell may have gaps between its marks, so its centre is a mean and needn't be a level. Weight in a distant band can pull a mark far out, and the centre too.", "Densities of states are of both spins, and are converged to about 5%, except beside narrow peaks and in dips. Those at the Fermi level are averaged over about 0.1 eV, so beside a steep edge they take in its tail.", "The rest of the states lies in shells that aren't named, such as most elements' outer s, or in no orbital, as between the atoms. Most metals' empty p shells aren't projected on, so their neighbours' counts and shares take in part of that weight.", "The empty d shell of Ca is projected on for the shares, and not for the counts.", "The d shell of Ca is wide enough to take in part of the neighbours' states, so its weight at the Fermi level can be too high.", "These states are calculated without spin–orbit coupling, which would split Pb 6p and Tl 6p."], "structure": {"cell": {"a": 3.818, "c": 16.299}, "sites": [["Ca", "2g", 0, 0, 0.1188], ["Ca", "2g", 0, 0, 0.3698], ["Tl", "1c", 0.5, 0.5, 0], ["Pb", "1d", 0.5, 0.5, 0.5], ["Pb", "2h", 0.5, 0.5, 0.2406]], "relaxed_in": "r²SCAN", "starting_structure": "a calculated one from the Alexandria database"}, "values": {"filled_shells": {"Tl 6s": {"electrons_per_atom": 1.7, "centre_eV": -6.73, "lower_mark_eV": -7.8, "upper_mark_eV": -3.5}, "Tl 6p": {"electrons_per_atom": 2.6, "centre_eV": -1.65, "lower_mark_eV": -4.7, "upper_mark_eV": -0.4}, "Pb 6s": {"electrons_per_atom": 1.8, "centre_eV": -8.6, "lower_mark_eV": -9.5, "upper_mark_eV": -5.5}, "Pb 6p": {"electrons_per_atom": 3.4, "centre_eV": -1.85, "lower_mark_eV": -3.6, "upper_mark_eV": -0.4}}, "states_at_the_fermi_level_per_eV_per_atom": 0.41, "mean_states_per_eV_per_atom_in_ranges_from_the_fermi_level": {"−1.5 to 0 eV": 0.51, "−0.3 to 0 eV": 0.48, "0 to 0.3 eV": 0.36, "0 to 1.5 eV": 0.55}, "shares_at_the_fermi_level_percent": {"Pb 6p": 47, "Ca 3d": 28, "Tl 6p": 14, "Pb 6s": 4, "Tl 6s": 1, "the rest": 6}, "states_at_the_fermi_level_per_eV_per_atom_of_its_element": {"Ca 3d": 0.23, "Tl 6s": 0.044, "Tl 6p": 0.46, "Pb 6s": 0.045, "Pb 6p": 0.51}}, "ground_state": {"method": "r²SCAN", "program": "our DFT code", "energy_above_hull_meV_per_atom": 16, "magnetic_order": "none"}, "notes_on_the_results": {"notes": ["Within 1.5 eV of the Fermi level the density of states, per eV and atom and averaged over about 0.1 eV, is highest (0.85) at the upper end of that range. Within 1.5 eV of the Fermi level it is lowest (0.36) at +0.15 eV."]}, "run_times": {"this_property": ["Our DFT code, r²SCAN single point with density of states, 2 runs (8 atoms, 243 k-points, 1,156-point k-mesh for the density of states): 7 to 22 s each on 16 vCPUs.", "Of these, the runs added for the analysis of the shells (methods run: r²SCAN) used 1.9 vCPU-minutes.", "Of these, the runs added for the analysis of the Fermi level (methods run: r²SCAN) used 5.9 vCPU-minutes.", "A calculation may also rest on runs that weren't added for it."]}}